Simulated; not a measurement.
{"formula": "Np2Au3Al4Si2", "space_group": "Cmmm", "property": "relaxed structure and formation energy", "method": {"name": "r²SCAN", "program": "dft", "known_error": "On compounds of Pa to Cm in our tests, with or without rVV10, it missed over 50 measured formation enthalpies by 0.07 to 0.08 eV per atom and 147 volumes by 2.2% on average."}, "notes": ["A learned potential took the relaxation's first steps, and DFT finished it. No distortion of lower symmetry was looked for, except any that an order of spins or orbitals brings, so the crystal may be unstable against one.", "The values with spin–orbit coupling rest on a further run, with no atom moved and the spins started along c. All the others leave it out. With Pa to Cm we haven't tested the coupling's effect on the formation energy against measurement, and it can differ much between functionals and between programs.", "The hull is built from a list of measured and predicted phases of these elements, in the same method. Most of those were relaxed by a learned potential and then loosely by DFT, which in a few left the potential's cell as it was.", "In our tests the cohesive energies of 22 transition metals missed by 0.4 eV per atom on average, and a compound carries its elements' errors in proportion.", "In our tests the cohesive energies of Th to Cm missed by up to 1 eV per atom.", "The states at the Fermi level are averaged over about 0.1 eV.", "A label such as Au1 counts that element's sites, in the structure's order.", "Our list of phases has no other structure of this formula, so none was compared.", "A partly filled 5f shell has several states in r²SCAN, and a calculation can end in one that is up to 0.1 eV per atom above the lowest, with another gap and another ranking of the magnetic orders. In our tests, r²SCAN's volumes for metals with moments on uranium, plutonium or americium ran from 6% too small to 15% too large.", "The moments on neptunium are the spins alone, without the orbital moment, which opposes the spin and is usually as large or larger. The real moments on neptunium, and their order, may be quite different, and in many such metals they vanish.", "Neptunium has no stable isotope, so this crystal is radioactive.", "DFT can miss strong correlation in the 5f bands of neptunium, so the real states at the Fermi level may be quite different.", "r²SCAN can give a metal moments that are too large, or that the real one lacks, and can choose the wrong order."], "caution": "Some of these results are doubtful; see the notes after them.", "values": {"formation_energy_eV_per_atom": -0.634, "energy_above_hull_meV_per_atom": 0, "cohesive_energy_eV_per_atom": 4.52, "band_gap_eV": 0.0, "states_at_fermi_level_per_eV_per_atom": 0.36, "unenhanced_sommerfeld_coefficient_mJ_per_K2_per_mol_of_atoms": 0.84, "density_g_per_cm3": 9.53, "volume_Å3_per_atom": 19.46, "magnetic_order": "ferromagnetic", "kind_of_order_is_decided_in_this_method": false, "net_moment_μB_per_formula_unit": 8.24, "formation_energy_with_spin_orbit_eV_per_atom": -0.642, "band_gap_with_spin_orbit_eV": 0.0, "states_at_fermi_level_with_spin_orbit_per_eV_per_atom": null, "dimensions_of_bonding": 3, "is_polar": false, "nearest_neighbours_Å": {"Si–Si": 2.41, "Au–Si": 2.44, "Au–Al": 2.57, "Np–Si": 3.1}, "neighbours": {"Np": "6 Si (2 at 3.10 and 4 at 3.19 Å), 4 Au at 3.28 Å and 4 Al at 3.50 Å", "Au1": "8 Al at 2.59 Å [cube]", "Au2": "1 Si at 2.44 Å, 4 Al at 2.57 Å and 4 Np at 3.28 Å", "Al1": "4 Au (2 at 2.57 and 2 at 2.59 Å), 5 Al at 2.99 Å and 2 Np at 3.50 Å", "Al2": "4 Au (2 at 2.57 and 2 at 2.59 Å), 5 Al (4 at 2.99 and 1 at 3.00 Å) and 2 Np at 3.50 Å", "Si": "2 Si at 2.41 Å, 1 Au at 2.44 Å and 6 Np (2 at 3.10 and 4 at 3.19 Å)"}, "shortest_distances_of_other_pairs_Å": {"Np–Np": 3.98}, "lowest_mixture_of_other_formulas": null, "energy_above_that_mixture_meV_per_atom": null}, "structure": {"cell": {"a": 4.237, "b": 23.865, "c": 4.234}, "sites": [["Np", "4i", 0, 0.1794, 0], ["Au", "2a", 0, 0, 0], ["Au", "4j", 0, 0.3764, 0.5], ["Al", "4i", 0, 0.4373, 0], ["Al", "4j", 0, 0.0628, 0.5], ["Si", "4j", 0, 0.2741, 0.5]], "relaxed_in": "r²SCAN", "before_relaxation": {"source": "a guess, made by putting other elements into another crystal's structure, and relaxing or resizing it with learned potentials", "space_group": "Cmmm", "cell": {"a": 4.191, "b": 24.18, "c": 4.206}, "sites": [["Np", "4i", 0, 0.18, 0], ["Au", "2a", 0, 0, 0], ["Au", "4j", 0, 0.3758, 0.5], ["Al", "4i", 0, 0.4372, 0], ["Al", "4j", 0, 0.0628, 0.5], ["Si", "4j", 0, 0.2743, 0.5]]}}, "notes_on_the_results": {"notes": ["Spin–orbit coupling's changes are from two runs, with it and without it. The run without it is a repeat with damped mixing, since a first one ended in another state. The run with it is a repeat by direct minimisation, since a first one ended in another state. The run without it has the ground state's energy to within 3 meV per atom, and no repeat with it ended clearly lower, though a few starts can't rule out a lower state.", "The formation energy is relative to α-Np, fcc Au, fcc Al and diamond Si.", "The relaxed crystal is itself among the listed phases, one built by analogy with a form of Th₂Au₃Al₄Si₂.", "The magnetic order is undecided, since an order that lay near or below parallel spins in rougher runs has no final run on this structure.", "Relaxing the crystal in its magnetic order failed or led to another order, so its structure is not its own minimum.", "A distortion to a lower symmetry strains the crystal by up to 0.3% and shifts atoms by up to 0.02 Å, which is averaged out in the structure that is given.", "Its density of states at the Fermi level with spin–orbit coupling isn't given, since the runs for that may have filled the f orbitals differently from the ground state."]}, "run_times": {"relaxation_and_ground_state": ["The learned potential PET-OMat, first guess at the structure, which DFT may not use (11 atoms): 11 s on 4 vCPUs (AMD EPYC).", "r²SCAN single point, 2 runs (11 atoms, spin-polarised): 58 s (60 k-points) and 2.2 min (200 k-points, light settings) on 4 vCPUs (Intel Xeon).", "r²SCAN single point, 23 runs (spin-polarised): from 22 s (11 atoms, 243 k-points, light settings) to 4.8 min (22 atoms, 210 k-points) on 16 vCPUs, summing to 30 min.", "r²SCAN relaxation, 6 runs (spin-polarised): from 1.9 min (22 atoms, 96 k-points, 5 steps) to 11 min (22 atoms, 210 k-points, 5 steps) on 16 vCPUs, summing to 36 min.", "r²SCAN single point with band energies (22 atoms, 210 k-points, bands at 181 k-points, spin-polarised): 7.5 min on 16 vCPUs (Intel Xeon).", "r²SCAN single point with density of states, 3 runs (22 atoms, 48 k-points, 384-point k-mesh for the density of states, spin-polarised): 1.8 to 4.6 min each on 16 vCPUs (Intel Xeon), summing to 8.4 min.", "r²SCAN+SOC single point with density of states, 3 runs (22 atoms, 48 k-points, 384-point k-mesh for the density of states): 68 to 96 min each on 16 vCPUs (Intel Xeon), summing to 4.2 h.", "Together these used 89 vCPU-hours."]}}